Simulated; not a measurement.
{"formula": "FePt4CuGa2", "space_group": "P4/mmm", "property": "Bader charges", "method": {"name": "r²SCAN, with Bader's analysis of the density", "program": "our DFT code", "known_error": "In our tests on over 100 crystals, our DFT code's and VASP's mean charges of an element differed by 0.01 e in the median, and by about 0.3 e at most, in perchlorates, where our DFT code's match a calculation with all the electrons."}, "notes": ["Sites are numbered by element in the order of the structure's list, and are given only where an element's atoms differ by 0.05 e or more.", "A Bader charge is not an oxidation state: in a salt it's usually smaller, and in an alloy it also counts how the atoms share the space.", "Our own script averages the atoms' charges, and gives any maximum of the density on a bond between two like atoms of a non-metal or metalloid to those atoms.", "Electrons between the atoms, as in an electride, count as an atom's unless the density has a maximum there.", "The values leave out spin–orbit coupling.", "The remaining notes are on the crystal's structure and ground state.", "r²SCAN puts the magnetic metals Cr, Fe and Co too low in energy beside many of their compounds, so one that has been made can seem unstable, most of all where that element is among its competing phases.", "r²SCAN can give a metal moments that are too large, or that the real one lacks, and can choose the wrong order."], "values": {"mean_charges_e": {"Fe": 0.88, "Pt": -0.74, "Cu": 0.37, "Ga": 0.85}, "charges_of_unlike_sites_e": {"Ga1": 0.8, "Ga2": 0.91}, "mean_basin_volumes_Å3": {"Fe": 9.7, "Pt": 18.2, "Cu": 10.3, "Ga": 10.5}}, "structure": {"cell": {"a": 4.509, "c": 5.587}, "sites": [["Fe", "1a", 0, 0, 0], ["Pt", "4i", 0, 0.5, 0.2487], ["Cu", "1d", 0.5, 0.5, 0.5], ["Ga", "1b", 0, 0, 0.5], ["Ga", "1c", 0.5, 0.5, 0]], "relaxed_in": "r²SCAN", "starting_structure": "a calculated one from the Open Quantum Materials Database"}, "ground_state": {"method": "r²SCAN", "program": "our DFT code", "energy_above_hull_meV_per_atom": 49, "magnetic_order": "ferromagnetic"}, "run_times": {"this_property": ["Our DFT code, r²SCAN single point with Bader charges (8 atoms, 768 k-points, spin-polarised): 99 s on 4 vCPUs (AMD EPYC)."]}}